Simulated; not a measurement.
{"series": "recombinative desorption, as the cover of the other sites changes (reaction: H* + H* → H₂(g); crystal: Si; face: (001)-2×1; a guest atom: with one As atom just under the site; at neighbouring atoms of two dimers in one row (Si–H and Si–H))", "what_changes": "the cover of the other sites", "about": "These values are gathered from the members' own records, and the series may have further members that aren't given here. A pair of members is compared in the methods that have both. The methods disagree on it if two put it in opposite orders, each by more than any stated margin, and it's otherwise too close to tell if one is within that margin. Signs are counted likewise. A percentage is null where the mean size is within the margin. Agreement between methods doesn't show that they're right.", "quantities": [{"quantity": "the barrier from the lowest earlier minimum on the surface to the saddle, in eV", "methods_and_checks": ["Plane-wave PAW DFT on slabs in the DFT code, with no zero-point terms. A learned potential proposed the structures, r²SCAN+rVV10 converged them, and any other method is a single point on those. This sort of step missed our check against measurements. Against 6 measured barriers to the desorption of H₂ from Si, Ge and diamond, and of HCl and HBr from Ge, with zero-point terms added and the lowest of our mechanisms for each, r²SCAN+rVV10 was off by 0.33 eV on average (15% of their mean size), and too high in 4. On the same structures the error was 0.34 eV (15%) in HSE06-D3(BJ), 0.43 eV (19%) in rev-vdW-DF2, 0.49 eV (21%) in RPBE. Of 8 differences over 0.3 eV between those cases, r²SCAN+rVV10 had the right sign in 8, and was off by 0.63 eV (39%) on average. Most of the references rest on desorption peaks with an assumed prefactor, and are uncertain by about 15%. The largest misses, on diamond, are each for one mechanism. RPBE has no dispersion term, so can put a state that dispersion binds, as it does a large adsorbed molecule, far too high. The methods' agreement is therefore also counted without it."], "members": [{"member": "H", "note": "The program warned of one of its states in HSE06-D3(BJ).", "r²SCAN+rVV10": 1.64, "HSE06-D3(BJ)": 1.63, "rev-vdW-DF2": 1.5, "RPBE": 1.49}, {"member": "none", "note": "Its own record lists a doubt. In one of its states a bare dimer is flat, and the methods disagree on what that costs. The program warned of one of its states in rev-vdW-DF2 and RPBE.", "r²SCAN+rVV10": 2.36, "HSE06-D3(BJ)": 2.38, "rev-vdW-DF2": 2.3, "RPBE": 2.35}], "agreement": {"margin": 0.03, "all methods but RPBE": {"on_each_member's_sign": {"agree": 2, "disagree": 0}, "on_each_pair's_order": {"agree": 1, "disagree": 0}}, "all methods": {"on_each_member's_sign": {"agree": 2, "disagree": 0}, "on_each_pair's_order": {"agree": 1, "disagree": 0}}, "HSE06-D3(BJ) against r²SCAN+rVV10": {"on_each_member's_sign": {"agree": 2, "disagree": 0}, "on_each_pair's_order": {"agree": 1, "disagree": 0}, "mean_difference": 0.005, "mean_absolute_difference_as_percent_of_the_mean_size": 0.8, "mean_absolute_difference_in_changes_between_members_as_percent_of_their_mean_size": 4.2}, "rev-vdW-DF2 against r²SCAN+rVV10": {"on_each_member's_sign": {"agree": 2, "disagree": 0}, "on_each_pair's_order": {"agree": 1, "disagree": 0}, "mean_difference": -0.1, "mean_absolute_difference_as_percent_of_the_mean_size": 5.0, "mean_absolute_difference_in_changes_between_members_as_percent_of_their_mean_size": 11.1}, "RPBE against r²SCAN+rVV10": {"on_each_member's_sign": {"agree": 2, "disagree": 0}, "on_each_pair's_order": {"agree": 1, "disagree": 0}, "mean_difference": -0.08, "mean_absolute_difference_as_percent_of_the_mean_size": 4.0, "mean_absolute_difference_in_changes_between_members_as_percent_of_their_mean_size": 19.4}}}, {"quantity": "the largest rise on the whole way from the reactants to the products, any desorption included, in eV", "methods_and_checks": ["Plane-wave PAW DFT on slabs in the DFT code, with no zero-point terms. A learned potential proposed the structures, r²SCAN+rVV10 converged them, and any other method is a single point on those. This sort of step missed our check against measurements. Against 6 measured barriers to the desorption of H₂ from Si, Ge and diamond, and of HCl and HBr from Ge, with zero-point terms added and the lowest of our mechanisms for each, r²SCAN+rVV10 was off by 0.33 eV on average (15% of their mean size), and too high in 4. On the same structures the error was 0.34 eV (15%) in HSE06-D3(BJ), 0.43 eV (19%) in rev-vdW-DF2, 0.49 eV (21%) in RPBE. Of 8 differences over 0.3 eV between those cases, r²SCAN+rVV10 had the right sign in 8, and was off by 0.63 eV (39%) on average. Most of the references rest on desorption peaks with an assumed prefactor, and are uncertain by about 15%. The largest misses, on diamond, are each for one mechanism. RPBE has no dispersion term, so can put a state that dispersion binds, as it does a large adsorbed molecule, far too high. The methods' agreement is therefore also counted without it."], "members": [{"member": "H", "note": "The program warned of one of its states in HSE06-D3(BJ).", "r²SCAN+rVV10": 1.64, "HSE06-D3(BJ)": 1.63, "rev-vdW-DF2": 1.5, "RPBE": 1.49}, {"member": "none", "note": "Its own record lists a doubt. In one of its states a bare dimer is flat, and the methods disagree on what that costs. The program warned of one of its states in rev-vdW-DF2 and RPBE.", "r²SCAN+rVV10": 2.36, "HSE06-D3(BJ)": 2.38, "rev-vdW-DF2": 2.3, "RPBE": 2.35}], "agreement": {"margin": 0.03, "all methods but RPBE": {"on_each_member's_sign": {"agree": 2, "disagree": 0}, "on_each_pair's_order": {"agree": 1, "disagree": 0}}, "all methods": {"on_each_member's_sign": {"agree": 2, "disagree": 0}, "on_each_pair's_order": {"agree": 1, "disagree": 0}}, "HSE06-D3(BJ) against r²SCAN+rVV10": {"on_each_member's_sign": {"agree": 2, "disagree": 0}, "on_each_pair's_order": {"agree": 1, "disagree": 0}, "mean_difference": 0.005, "mean_absolute_difference_as_percent_of_the_mean_size": 0.8, "mean_absolute_difference_in_changes_between_members_as_percent_of_their_mean_size": 4.2}, "rev-vdW-DF2 against r²SCAN+rVV10": {"on_each_member's_sign": {"agree": 2, "disagree": 0}, "on_each_pair's_order": {"agree": 1, "disagree": 0}, "mean_difference": -0.1, "mean_absolute_difference_as_percent_of_the_mean_size": 5.0, "mean_absolute_difference_in_changes_between_members_as_percent_of_their_mean_size": 11.1}, "RPBE against r²SCAN+rVV10": {"on_each_member's_sign": {"agree": 2, "disagree": 0}, "on_each_pair's_order": {"agree": 1, "disagree": 0}, "mean_difference": -0.08, "mean_absolute_difference_as_percent_of_the_mean_size": 4.0, "mean_absolute_difference_in_changes_between_members_as_percent_of_their_mean_size": 19.4}}}, {"quantity": "the reaction energy, in eV", "methods_and_checks": ["Plane-wave PAW DFT on slabs in the DFT code, with no zero-point terms. A learned potential proposed the structures, r²SCAN+rVV10 converged them, and any other method is a single point on those. This sort of step missed our check against measurements. Against 6 measured barriers to the desorption of H₂ from Si, Ge and diamond, and of HCl and HBr from Ge, with zero-point terms added and the lowest of our mechanisms for each, r²SCAN+rVV10 was off by 0.33 eV on average (15% of their mean size), and too high in 4. On the same structures the error was 0.34 eV (15%) in HSE06-D3(BJ), 0.43 eV (19%) in rev-vdW-DF2, 0.49 eV (21%) in RPBE. Of 8 differences over 0.3 eV between those cases, r²SCAN+rVV10 had the right sign in 8, and was off by 0.63 eV (39%) on average. Most of the references rest on desorption peaks with an assumed prefactor, and are uncertain by about 15%. The largest misses, on diamond, are each for one mechanism. RPBE has no dispersion term, so can put a state that dispersion binds, as it does a large adsorbed molecule, far too high. The methods' agreement is therefore also counted without it."], "members": [{"member": "H", "note": "The program warned of one of its states in HSE06-D3(BJ).", "r²SCAN+rVV10": 1.32, "HSE06-D3(BJ)": 1.24, "rev-vdW-DF2": 1.18, "RPBE": 1.01}, {"member": "none", "note": "Its own record lists a doubt. In one of its states a bare dimer is flat, and the methods disagree on what that costs. The program warned of one of its states in HSE06-D3(BJ).", "r²SCAN+rVV10": 2.04, "HSE06-D3(BJ)": 2.03, "rev-vdW-DF2": 1.72, "RPBE": 1.6}], "agreement": {"margin": 0.03, "all methods but RPBE": {"on_each_member's_sign": {"agree": 2, "disagree": 0}, "on_each_pair's_order": {"agree": 1, "disagree": 0}}, "all methods": {"on_each_member's_sign": {"agree": 2, "disagree": 0}, "on_each_pair's_order": {"agree": 1, "disagree": 0}}, "HSE06-D3(BJ) against r²SCAN+rVV10": {"on_each_member's_sign": {"agree": 2, "disagree": 0}, "on_each_pair's_order": {"agree": 1, "disagree": 0}, "mean_difference": -0.045, "mean_absolute_difference_as_percent_of_the_mean_size": 2.7, "mean_absolute_difference_in_changes_between_members_as_percent_of_their_mean_size": 9.7}, "rev-vdW-DF2 against r²SCAN+rVV10": {"on_each_member's_sign": {"agree": 2, "disagree": 0}, "on_each_pair's_order": {"agree": 1, "disagree": 0}, "mean_difference": -0.23, "mean_absolute_difference_as_percent_of_the_mean_size": 13.7, "mean_absolute_difference_in_changes_between_members_as_percent_of_their_mean_size": 25.0}, "RPBE against r²SCAN+rVV10": {"on_each_member's_sign": {"agree": 2, "disagree": 0}, "on_each_pair's_order": {"agree": 1, "disagree": 0}, "mean_difference": -0.375, "mean_absolute_difference_as_percent_of_the_mean_size": 22.3, "mean_absolute_difference_in_changes_between_members_as_percent_of_their_mean_size": 18.1}}}]}